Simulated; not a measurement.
{"formula": "C22H30MnN12O8", "space_group": "P-1", "property": "band gap", "method": {"name": "HSE06, without phonons or spin–orbit coupling", "program": "dft", "known_error": "In our tests on eight chalcogenides of divalent manganese, HSE06 missed the measured gap by 0.3 eV on average, and was about 1 eV too narrow in the one oxide."}, "notes": ["Excitations within a partly filled d shell can absorb light far below this gap.", "Coordinates of k are in the reciprocal axes of the conventional cell.", "The remaining notes are on the crystal's structure and ground state.", "r²SCAN+rVV10 can choose the wrong magnetic order, or give one to a crystal that really has none."], "caution": "The crystal's structure or ground state is in some doubt; see the notes after the results.", "values": {"band_gap_eV": 3.56, "gap_type": "direct", "valence_top_at": "Γ", "conduction_bottom_at": "Γ", "least_direct_gap_eV": 3.56}, "structure": {"cell": {"a": 8.341, "b": 8.873, "c": 9.618, "alpha": 83.92, "beta": 85.41, "gamma": 68.37}, "sites": [["Mn", "1a", 0, 0, 0], ["C", "2i", 0.0587, 0.3573, 0.6355], ["C", "2i", 0.1435, 0.628, 0.9563], ["C", "2i", 0.1903, 0.1997, 0.4332], ["C", "2i", 0.2304, 0.4618, 0.9793], ["C", "2i", 0.287, 0.6805, 0.1287], ["C", "2i", 0.3352, 0.735, 0.4911], ["C", "2i", 0.3508, 0.4049, 0.0824], ["C", "2i", 0.3573, 0.3133, 0.5702], ["C", "2i", 0.3485, 0.1294, 0.3549], ["C", "2i", 0.3797, 0.5161, 0.1587], ["C", "2i", 0.5027, 0.8478, 0.6157], ["O", "2i", 0.031, 0.9898, 0.7709], ["O", "2i", 0.0514, 0.1872, 0.414], ["O", "2i", 0.2162, 0.0774, 0.0069], ["O", "2i", 0.3555, 0.3937, 0.666], ["N", "2i", 0.1701, 0.7362, 0.0297], ["N", "2i", 0.207, 0.2888, 0.5393], ["N", "2i", 0.3747, 0.9287, 0.7029], ["N", "2i", 0.3894, 0.0328, 0.2474], ["N", "2i", 0.4457, 1, 0.7851], ["N", "2i", 0.4965, 0.7555, 0.5135], ["H", "2i", 0.0137, 0.0681, 0.2879], ["H", "2i", 0.0539, 0.6487, 0.4094], ["H", "2i", 0.0425, 0.4821, 0.6501], ["H", "2i", 0.0485, 0.6778, 0.8766], ["H", "2i", 0.0796, 0.2856, 0.7365], ["H", "2i", 0.1532, 0.9647, 0.738], ["H", "2i", 0.2067, 0.379, 0.9162], ["H", "2i", 0.2422, 0.8476, 0.4443], ["H", "2i", 0.2749, 0.053, 0.0964], ["H", "2i", 0.308, 0.0569, 0.9313], ["H", "2i", 0.3073, 0.7717, 0.1845], ["H", "2i", 0.2814, 0.7011, 0.591], ["H", "2i", 0.3635, 0.6387, 0.4218], ["H", "2i", 0.4243, 0.2759, 0.0997], ["H", "2i", 0.4768, 0.4788, 0.2365]], "relaxed_in": "r²SCAN+rVV10", "starting_structure": "a measured one from the Crystallography Open Database"}, "ground_state": {"method": "r²SCAN+rVV10", "program": "dft", "energy_above_hull_meV_per_atom": 190, "band_gap_eV": 1.84, "magnetic_order": "ferromagnetic", "kind_of_order_is_decided_in_this_method": false}, "notes_on_the_results": {"notes": ["Both edges belong to the majority spin.", "The valence bands are as high at the zone-boundary point k = (0.5, 0, 0), to within 0.01 eV.", "The remaining notes are on the crystal's structure and ground state.", "Its volume ends 8% smaller and its cell's c ends 6% shorter than in the measured structure from which it began. The calculation leaves out thermal and zero-point expansion.", "The magnetic order is undecided, since the lowest states are too close to rank with confidence. The spins lie 8.3 Å or more apart and hardly couple, so they would be paramagnetic at all but the lowest temperatures."]}, "run_times": {"this_property": ["HSE06 single point with band energies (73 atoms, 18 k-points, bands at 7 k-points, spin-polarised): 1.8 min on 32 vCPUs (Intel Xeon)."]}}